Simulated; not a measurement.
{"formula": "CsBaCoF6", "space_group": "Imma", "property": "Bader charges", "method": {"name": "r²SCAN+U (U = 2.3 eV on Co), with Bader's analysis of the density", "program": "our DFT code", "known_error": "In our tests on over 100 crystals, our DFT code's and VASP's mean charges of an element differed by 0.01 e in the median, and by about 0.3 e at most, in perchlorates, where our DFT code's match a calculation with all the electrons."}, "notes": ["Sites are numbered by element in the order of the structure's list, and are given only where an element's atoms differ by 0.05 e or more.", "A Bader charge is not an oxidation state: in a salt it's usually smaller, and in an alloy it also counts how the atoms share the space.", "Our own script averages the atoms' charges, and gives any maximum of the density on a bond between two like atoms of a non-metal or metalloid to those atoms.", "The remaining notes are on the crystal's structure and ground state.", "In our tests on five chlorides and bromides, the gap in r²SCAN with a U was up to 1.5 eV too narrow. We have tested no fluoride, whose gap may be several eV too narrow.", "r²SCAN+U can choose the wrong magnetic order, or give one to a crystal that really has none."], "values": {"mean_charges_e": {"Cs": 0.94, "Ba": 1.73, "Co": 1.98, "F": -0.77}, "charges_of_unlike_sites_e": {"F1": -0.77, "F2": -0.86, "F3": -0.76}, "mean_basin_volumes_Å3": {"Cs": 37.0, "Ba": 24.5, "Co": 7.3, "F": 16.2}}, "structure": {"cell": {"a": 7.628, "b": 8.501, "c": 10.402}, "sites": [["Cs", "4e", 0, 0.25, 0.5925], ["Ba", "4a", 0, 0, 0], ["Co", "4c", 0.25, 0.25, 0.25], ["F", "4e", 0, 0.25, 0.1865], ["F", "4e", 0, 0.25, 0.8716], ["F", "16j", 0.21, 0.0903, 0.3727]], "relaxed_in": "r²SCAN+U (U = 2.3 eV on Co)", "starting_structure": "a calculated one from the Alexandria database"}, "ground_state": {"method": "r²SCAN+U", "program": "our DFT code", "energy_above_hull_meV_per_atom": 31, "magnetic_order": "antiferromagnetic"}, "run_times": {"this_property": ["Our DFT code, r²SCAN+U single point with Bader charges (18 atoms, 5×5×5 k-mesh, spin-polarised): 41 s on 16 vCPUs (Intel Xeon)."]}}